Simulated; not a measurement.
{"material": "amorphous Sn₅₂Zn₂₈Ge₂₀ oxide", "nominal_atomic_percent": {"Ge": 7.35, "O": 63.24, "Sn": 19.12, "Zn": 10.29}, "how_its_cells_were_made": "The learned potential PET-MAD-S 1.6 cooled 6 melts of about 99 atoms (starting temperature 3300 to 3700 K) at 72 to 81 K/ps, with its pressure corrected to DFT's, to 45% of their starting temperature, and then to 300 K in a few ps. VASP, in r²SCAN+rVV10 without spin, then relaxed each glass's atoms and volume at 0 K. Springs kept the hot anions from pairing. So fast a quench leaves more disorder than a real glass has, and the composition may really crystallise or unmix.", "cells": 6, "density": {"method": "The volume that VASP's r²SCAN+rVV10 gave after the learned potential's quench.", "known_error": "It was 4% from the measured density (root mean square) in 45 oxide glasses and dense films.", "g_per_cm3": 5.96}, "thermal_conductivity": {"method": "Calculated by the harmonic theory of Allen and Feldman, in r²SCAN+rVV10 without spin, by our plane-wave PAW DFT code. That relaxed each cell's atoms again at its volume, to 0.003 eV/Å, and found its force constants by perturbation theory, at 500 eV and Γ. They were interpolated to 4×4×4 wavevectors, with the long-ranged forces of the Born charges. A mode's diffusivity sums its couplings to the others by the heat flux, and we gave that sum's delta function a Gaussian's standard deviation of 1.1 meV, which is four spacings of the lower half of the modes. The modes have Bose–Einstein statistics, and the structure is frozen at every temperature. Anharmonicity, the long free paths of sound waves, any electrons' heat and a film's interfaces are left out.", "known_error": "It usually reads low, and it failed its check on films. For about 55 bulk oxide glasses at room temperature, it gave a median 0.8 of the measured value, and 0.65 to 1.1 for eight in ten. About a quarter of those were measured as diffusivities, which we multiplied by our own heat capacities. For 19 oxide and nitride films the median was 0.8 too, but that range was 0.5 to 1.6, and it predicted the changes between one laboratory's films no better than assuming none. In–Zn and In–Ga–Zn oxides read 0.45 to 0.75, and no oxide of Hf or Zr could be checked. Other temperatures are nearly unchecked, and the cold values can be much lower still, as Si₃N₄'s was at 100 K.", "numerical_tests": "In tests on three to fourteen oxide cells each, other k-points, a higher cutoff or HSE06 moved the value at 300 K by under 2%. Twice the atoms moved Al₂O₃'s by 2%, and SiO₂'s by −1 ± 8%. VASP's force constants, with our own sum, agreed within 3% in two cells.", "cautions": ["Some of these results are doubtful; see the notes after them."], "at_300_k_w_per_m_k": 0.758, "its_standard_error_over_the_cells": 0.01, "by_cell_at_300_k_w_per_m_k": {"1": 0.815, "2": 0.744, "3": 0.745, "4": 0.752, "5": 0.744, "6": 0.747}, "thermal_diffusivity_at_300_k_mm2_per_s": 0.305, "by_temperature_w_per_m_k": {"100 K": 0.42, "150 K": 0.556, "200 K": 0.648, "250 K": 0.713, "300 K": 0.758, "400 K": 0.814, "500 K": 0.845, "600 K": 0.863}, "notes_on_the_results": {"cautions": ["In cell 5, some interpolated modes away from Γ are imaginary, and are left out."]}}, "minimum_thermal_conductivity": {"method": "Cahill and Pohl's formula, for comparison, with the speeds of sound from Voigt's averages of VASP's r²SCAN+rVV10 elastic constants. For those a learned potential proposed how the ions follow a strain.", "known_error": "For about 75 oxides and nitrides, the value at 300 K was a median 1.0 times the measured one, and 0.7 to 1.6 for eight in ten. Such cells' Young's moduli average about a fifth under the measured ones, so the speeds are probably a tenth low.", "longitudinal_and_transverse_speeds_km_per_s": [4.91, 2.65], "at_300_k_w_per_m_k": 0.95, "at_high_temperature_w_per_m_k": 1.1}, "thermodynamics": {"method": "Our harmonic sums over the same r²SCAN+rVV10 modes of our DFT code, at constant volume.", "known_error": "They weren't checked against measurements. They leave out anharmonicity, expansion, the glass transition and the configurational entropy.", "heat_capacity_j_per_g_k": {"100 K": 0.177, "150 K": 0.263, "200 K": 0.329, "250 K": 0.38, "300 K": 0.417, "400 K": 0.466, "500 K": 0.494, "600 K": 0.511}, "vibrational_entropy_at_300_k_j_per_k_and_mole_of_atoms": 20.0, "zero_point_energy_mev_per_atom": 69.0}, "vibrations": {"method": "Our sums over the same harmonic r²SCAN+rVV10 modes and Allen–Feldman diffusivities of our DFT code, with the cells pooled. A participation ratio is 1 where all atoms share a mode's energy equally.", "known_error": "They weren't checked against measurements. In four cells of various glasses, VASP's wavenumbers agreed within about 5 cm⁻¹ (root mean square). So small a cell describes the lowest band poorly, and overstates a localised mode's participation ratio.", "columns": ["per cent of the modes", "their mean diffusivity in mm²/s", "per cent of the conductivity at 300 K", "their mean participation ratio at Γ", "per cent of the infrared intensity at Γ, by the Born charges of every cell"], "by_wavenumber_per_cm": {"0 to 50": [1.5, 0.888, 6.0, 0.1, 0.2], "50 to 100": [7.7, 0.48, 15.9, 0.27, 1.0], "100 to 150": [10.2, 0.412, 17.8, 0.32, 1.7], "150 to 200": [9.7, 0.378, 15.1, 0.39, 3.7], "200 to 250": [9.1, 0.318, 11.5, 0.4, 6.0], "250 to 300": [8.0, 0.25, 7.6, 0.4, 6.2], "300 to 350": [6.6, 0.198, 4.7, 0.34, 8.3], "350 to 400": [5.4, 0.186, 3.4, 0.27, 8.2], "400 to 450": [5.5, 0.194, 3.3, 0.25, 10.1], "450 to 500": [5.8, 0.218, 3.7, 0.26, 11.6], "500 to 550": [6.0, 0.227, 3.6, 0.25, 10.7], "550 to 600": [5.1, 0.211, 2.6, 0.21, 7.5], "600 to 650": [4.5, 0.184, 1.8, 0.18, 7.0], "650 to 700": [4.4, 0.166, 1.4, 0.15, 5.5], "700 to 750": [4.2, 0.134, 1.0, 0.14, 4.2], "750 to 800": [3.5, 0.096, 0.5, 0.09, 4.0], "800 to 850": [1.8, 0.063, 0.2, 0.05, 2.6], "850 to 900": [0.8, 0.039, 0.0, 0.03, 1.1], "900 to 950": [0.2, 0.01, 0.0, 0.02, 0.2], "950 to 1000": [0.1, 0.006, 0.0, 0.01, 0.1]}}, "dielectric_response": {"method": "Perturbation theory in r²SCAN+rVV10 by our DFT code, on a shifted 2×2×2 mesh, with the ions' part from the harmonic modes at Γ. One soft mode can dominate that part in a cell, so these are medians over every cell.", "known_error": "These weren't themselves checked against measurements. In 356 oxide cells both constants were a median 2% above those of a method in VASP, whose static constant erred by about 25% against measured oxides. That one was 1.6 to 1.8 times too high for five of nine films with much La or Zr, and only 0.4 to 0.6 of the four highest measured constants, those of Nb₂O₅, SrTa₂O₆, LaLuO₃ and a bismuth borate.", "electronic_dielectric_constant": 3.98, "static_dielectric_constant": 13.7, "mean_born_charges_e": {"Ge": 3.6, "O": -1.99, "Sn": 4.03, "Zn": 2.22}}, "run_times": ["r²SCAN+rVV10 relaxation, perturbation theory with a field and Allen–Feldman sums in our DFT code, 6 runs (98 to 101 atoms): 546 to 1,171 s each on 16 vCPUs (AMD EPYC, Intel Xeon)."]}